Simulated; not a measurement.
{"material": "amorphous Si₀.₉Zn₀.₁O₁.₉ on InGaP₂", "family": "amorphous insulators on silicon, germanium and other cubic channels", "design": {"channel": "InGaP2", "host": "Si", "guest": "Zn", "share": 0.1, "nitrogen": 0}, "what": "band alignment of amorphous Si₀.₉Zn₀.₁O₁.₉ and InGaP₂(001), as the mean of 10 stacks", "method": "A stack is periodic, with two abrupt interfaces on InGaP₂(001), and has no native oxide, interlayer, hydrogen or fixed charge. Both of the channel's faces end in Ga and In. The insulator has just enough extra anions to take the electrons of the faces' cut bonds. The channel is an unstrained, ordered cell of eight atoms, and not a random alloy. The insulator was melted and quenched between the faces by the learned potential PET-MAD, with every mass set to 25 u, under restraints that keep the channel whole, its back bonds free of anions, the anions apart and the film unpolarised. Then r²SCAN relaxed it for up to about eight steps at one k-point, with the channel's inner planes held, and lined up the two sides by the potentials at their atoms. The insulator's edges are medians over 6 cells of the glass alone, which PET-MAD quenched and r²SCAN relaxed. They are from PBE0 with 1/ε∞ of exact exchange, in one snapshot of PET-MAD's zero-point and 300 K vibrations. The channel's edges are HSE06's at r²SCAN's lattice, with the valence edge raised as spin–orbit coupling raises r²SCAN's. The code is our DFT code, but for the channel's lattice and spin–orbit shift and the glass's ε∞, which are VASP's. The optical permittivity is from r²SCAN in VASP.", "check_against_measurements": {"summary": "This method failed its check, against internal photoemission from one group on 12 channels and photoemission from seven groups on silicon. Between channels, a change in the insulator's conduction edge over the channel's valence edge was 0.68 eV off (root mean square), where 0.5 was allowed and predicting no change gives 0.70. A change of insulator was 0.69 eV off for electrons, against 0.64, and 0.87 for holes, against 0.92. Without silica, both were about twice as far off as predicting no change. Against internal photoemission, the conduction edges of insulators other than silica lay 0.5 eV too low on silicon, on average, and 0.5 eV too high on germanium. Barriers for holes were 0.7 eV too high on average, and Al₂O₃'s and HfO₂'s on silicon 0.9 to 2.3 eV too high. Nine of the alloy channels weren't compared, SiGe among them. The channel's gap, which the barrier for electrons subtracts, is unchecked, as are the density, the permittivity and the bonds.", "properties": {}}, "caveats": ["The potential feels no long-range field, and it sets where the ions near the interface end up, and so the interface's dipole. Melting eight pairs again in r²SCAN moved their mean barriers by up to 0.7 eV, and the standard errors leave that out.", "A stack has a gap if r²SCAN gives it over 0.3 eV at its one k-point. The others are averaged in, and the mean is unsound if they are the majority.", "By our own rule, a cell is partly crystallised if its cations' strongest Bragg peak is over half a perfect crystal's. Glassy ones have 0.15 to 0.4 of it, and some lie between.", "The hybrid's gaps of these glasses can miss those of real films by about 2 eV either way. Silica's is 9.9 eV against a measured 8.9 (Afanas'ev and Stesmans, 2000)."], "percent_of_stacks_with_a_gap": 100.0, "channel_gap_ev": 1.741, "values": {"electron_barrier_ev": 3.067, "hole_barrier_ev": 4.094, "insulator_gap_ev": 8.902, "density_g_cm3": 2.321, "optical_permittivity": 2.149}, "standard_errors_of_sampling": {"electron_barrier_ev": 0.217, "hole_barrier_ev": 0.289, "insulator_gap_ev": 0.227, "density_g_cm3": 0.04, "optical_permittivity": 0.023}, "standard_deviation_between_stacks_ev": 0.659, "with_the_glass_edges_from": {"r2scan": {"electron_barrier_ev": 1.93, "hole_barrier_ev": 1.423}, "hse06": {"electron_barrier_ev": 2.176, "hole_barrier_ev": 2.311}, "dielectric_dependent_pbe0_at_rest": {"electron_barrier_ev": 3.299, "hole_barrier_ev": 4.226}}, "partly_crystallised_but_counted_with_the_rest": {"stacks": "0 of 10", "cells_of_the_glass": "0 of 6"}, "definitions": "The barrier for holes is the channel's valence edge less the insulator's, and that for electrons is the insulator's conduction edge less the channel's. By our own rule, the glass's valence edge passes over one filled level for every 20 anions, which in oxides usually puts it 0.2 to 0.7 eV under the highest, and with nitrogen can put it further. Its conduction edge passes over up to as many empty levels that are spread over fewer than ten atoms.", "run_times": ["r²SCAN and HSE06 on the channel's crystal in our DFT code (8 atoms): 85 s on 16 vCPUs (Intel Xeon).", "melt, quench and vibrations of the glass with PET-MAD, 6 runs (116 atoms): 1,247 to 2,965 s each on 4 vCPUs (AMD EPYC, Intel Xeon).", "r²SCAN relaxation of the glass in our DFT code, 6 runs (116 atoms): 167 to 259 s each on 16 vCPUs (AMD EPYC, Intel Xeon).", "levels of the glass in our DFT code, once with HSE06 and twice with dielectric-dependent PBE0, 6 runs (116 atoms): 216 to 389 s each on 16 vCPUs (AMD EPYC, Intel Xeon).", "melt and quench of the insulator on the channel with PET-MAD, 10 runs (248 atoms): 866 to 2,378 s each on 16 vCPUs (AMD EPYC, Intel Xeon).", "r²SCAN relaxation of the stack in our DFT code, 10 runs (248 atoms): 156 to 440 s each on 16 vCPUs (AMD EPYC, Intel Xeon)."]}